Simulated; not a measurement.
{"formula": "Y2Au", "space_group": "Cmc2_1", "property": "Mössbauer parameters", "of": {"nucleus": "197Au"}, "method": {"name": "r²SCAN", "program": "dft", "known_error": "Those of linear gold(I) were 11 to 38% too small, and those of square-planar gold(III) up to 1.9 mm/s off, most of all where the measured one is near zero. These runs use the DFT code's usual PAW data, as the ground state did."}, "notes": ["The hyperfine field rests on the calculated magnetic order, leaves out its orbital and dipolar parts, which can be as large, and isn't given as a value. It has hardly been tested at this nucleus, and may be several times off.", "Spin–orbit coupling is left out, which can move the gradients at and beside Au. In our tests it moved some heavy elements' by next to nothing, and Bi's in Bi₂Se₃ by over half.", "The gradients are those of the magnetic state, whose order, uneven filling of the orbitals or slight distortion can give a site a gradient or an asymmetry that the structure's symmetry forbids.", "The line was fitted to shifts from −1.47 to +2.45 mm/s, so one outside that range may be further off."], "caution": "The crystal's structure or ground state is in some doubt; see the notes after the results.", "structure": {"cell": {"a": 3.758, "b": 12.839, "c": 6.871}, "sites": [["Y", "4a", 0, 0.0217, 0], ["Y", "4a", 0, 0.2917, 0.1879], ["Au", "4a", 0, 0.3807, 0.7728]], "relaxed_in": "r²SCAN", "starting_structure": "a calculated one from the Alexandria database"}, "values": {"sites": {"Au": {"isomer_shift_mm_per_s": null, "quadrupole_splitting_mm_per_s": 2.24, "Vzz_1e21_V_per_m2": 19.7, "asymmetry": 0.68, "Vzz_axis": "along a", "contact_hyperfine_field_T": null}}}, "ground_state": {"method": "r²SCAN", "program": "dft", "energy_above_hull_meV_per_atom": 67, "magnetic_order": "antiferromagnetic"}, "notes_on_the_results": {"notes": ["The parameters are for atoms at rest. Velocities are for the γ ray of 77.3 keV. The splitting has the sign of eQVzz, for the ground level's tabulated quadrupole moment Q of +547 mb (Stone, IAEA, INDC(NDS)-0833, 2021).", "At Au the isomer shift comes out as +7.51 mm/s.", "At Au the calculation gives a contact hyperfine field of size 13.5 T.", "The isomer shift is against a source in Pt, from the density at the nucleus by a straight line that is fitted to the measured shifts of 12 sites. It misses those by nearly a fifth of their range, so the shift isn't given as a value.", "The remaining notes are on the crystal's structure and ground state.", "The crystal lies 67 meV per atom above another structure of this formula, a measured one (COD 2018284) in space group Pnma.", "DFT often gives a metal weak moments that the real one lacks, so this one's may not be real."]}, "run_times": {"this_property": ["r²SCAN single point with electric field gradients (6 atoms, 2,700 k-points, spin-polarised): 6.3 min on 16 vCPUs (Intel Xeon).", "r²SCAN single point with electric field gradients on a coarser k-mesh as a check (6 atoms, 1,280 k-points, spin-polarised): 3.6 min on 16 vCPUs (Intel Xeon).", "Together these used 2.6 vCPU-hours."]}}